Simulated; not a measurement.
{"series": "The residual resistivity of WC (WC type) with Si on sites of W", "what_changes": "their number", "about": "These values are gathered from the members' own records, and the series may have further members that aren't given here. A pair of members is compared in the methods that have both. The methods disagree on it if two put it in opposite orders, each by more than any stated margin, and it's otherwise too close to tell if one is within that margin. Signs are counted likewise. A percentage is null where the mean size is within the margin. Agreement between methods doesn't show that they're right.", "quantities": [{"quantity": "the residual resistivity, in µΩ·cm", "methods_and_checks": ["The Kubo–Greenwood formula on plane-wave DFT in VASP, with our own extrapolation from an added scattering rate η to none, in three random supercells of about 200 sites, with their atoms at rest after relaxations by a learned potential and then PBEsol. The cells' scatter leaves a value unsure by several per cent or more, in all the methods alike, so close members' order is unsure. We didn't calculate whether a crystal would hold so much disorder. We compared about 680 of our results with about 3 defects for each 100 sites, in PBEsol, with the dilute limit by another method and program, which they needn't match exactly. In hosts with ample carriers, about 530 defects with no spin gave a median of 0.99 times that limit, with four fifths between 0.78 and 1.22 times, and all between 0.3 and 2.5. Another 70 weak scatterers, whose limit is under 5 µΩ·cm, gave 0.8 to 2.3 times, and 34 that were run with spin 0.2 to 1.9. In semimetals and other hosts with few carriers, 46 gave 0.1 to 3.3 times. That leaves out the cases that we call unresolved and ten whose guests lay in another place, and no larger amount was compared. The functionals share these errors, so their spread is no bound on them. This method narrowly passed its lab check on crystals. r²SCAN (or PBEsol, for three with moments) was off by a factor of 1.32 on average, where our limit for passing is 1.35, against the measured residual resistivities of 21 crystals with 2 to 26% of vacancies or solutes. It gave 0.6 to 1.3 times the measured value, but 3.5 times for one nitride whose perfect crystal is unstable. It put in the right order all ten pairs that differ only in amount, and whose measured values differ by over 20%. None had interstitials or exchanged atoms, and none was of NiAl, TiN, Ru, Mo, Rh or Ir."], "members": [{"member": "2.9 for each 100 of all its sites, which is 6% of its W sites", "r²SCAN": 244.0, "PBEsol": 227.0, "LDA": 218.0}, {"member": "5.9 for each 100 of all its sites, which is 12% of its W sites", "note": "Above about 300 µΩ·cm, localisation and the functionals' too small gaps matter, so the true value may be far higher. Up to 2 of a cell's light atoms ended within 1.6 Å of another, and so are bonded to each other.", "r²SCAN": 405.0, "PBEsol": 376.0, "LDA": 374.0}, {"member": "11.8 for each 100 of all its sites, which is 24% of its W sites", "note": "Above about 300 µΩ·cm, localisation and the functionals' too small gaps matter, so the true value may be far higher. Up to 4 of a cell's light atoms ended within 1.6 Å of another, and so are bonded to each other.", "r²SCAN": 438.0, "PBEsol": 399.0, "LDA": 398.0}], "agreement": {"margin": 2.0, "all methods": {"on_each_member's_sign": {"agree": 3, "disagree": 0}, "on_each_pair's_order": {"agree": 3, "disagree": 0}}, "PBEsol against r²SCAN": {"on_each_member's_sign": {"agree": 3, "disagree": 0}, "on_each_pair's_order": {"agree": 3, "disagree": 0}, "mean_difference": -28.3, "mean_absolute_difference_as_percent_of_the_mean_size": 7.8, "mean_absolute_difference_in_changes_between_members_as_percent_of_their_mean_size": 11.3}, "LDA against r²SCAN": {"on_each_member's_sign": {"agree": 3, "disagree": 0}, "on_each_pair's_order": {"agree": 3, "disagree": 0}, "mean_difference": -32.3, "mean_absolute_difference_as_percent_of_the_mean_size": 8.9, "mean_absolute_difference_in_changes_between_members_as_percent_of_their_mean_size": 7.2}}}]}